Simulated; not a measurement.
{"formula": "HfZrS6", "space_group": "Pm", "property": "a calculation that gave no result", "of": {"calculation": "a switching path"}, "method": {"name": "a switching path, for the crystal as relaxed in r²SCAN+rVV10", "program": "The DFT code for the ground state"}, "notes": ["The remaining notes are on the crystal's structure and ground state.", "The gap in r²SCAN+rVV10 is typically 20 to 30% too narrow, by our tests."], "structure": {"cell": {"a": 5.125, "b": 3.616, "c": 9.001, "beta": 97.41}, "sites": [["Hf", "1a", 0, 0, 0], ["Zr", "1b", 0.4303, 0.5, 0.6905], ["S", "1a", 0.1865, 0, 0.516], ["S", "1a", 0.478, 0, 0.9007], ["S", "1a", 0.5898, 0, 0.5132], ["S", "1b", 0.2441, 0.5, 0.1722], ["S", "1b", 0.839, 0.5, 0.175], ["S", "1b", 0.9532, 0.5, 0.7931]], "relaxed_in": "r²SCAN+rVV10", "starting_structure": "a calculated one from the Materials Project"}, "ground_state": {"method": "r²SCAN+rVV10", "program": "dft", "energy_above_hull_meV_per_atom": 0, "magnetic_order": "none"}, "notes_on_the_results": {"notes": ["The polarisation would be the change from a reference, a non-polar structure halfway to the reversed crystal, and each one that DFT was given couldn't be relaxed, or changed too far as it relaxed. The search found only far references, which take a large shear, or a shift of over 1.2 Å for some atom or 0.56 Å as a root mean square. A real crystal may well not switch by so long a route."]}, "run_times": {"this_calculation": ["r²SCAN+rVV10 relaxation, 4 runs (8 atoms): from 9 s (112 k-points, 5 steps) to 26 s (540 k-points, 5 steps) on 16 vCPUs (AMD EPYC), summing to 76 s."]}}